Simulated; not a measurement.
{"fragment": "CH3C(CH2)(CH3)N", "formula": "C4H8N", "covered_by": "Si*, 21 in the cell, or 16.9 a nm²", "face": "tetragonal MoSi₂(112)", "about": "Part of a network of reactions for the thermal atomic layer deposition of MoSi2 on itself. The slab was cut from the crystal at rev-vdW-DF2's lattice (a = 3.215, c = 7.867 Å), and is 8.3 Å thick, with its lowest 57% of atoms held and Si outermost. In rev-vdW-DF2 it had the lowest surface energy of 19 endings of 9 low-index faces that aren't polar, each in its smallest cell, at chemical potentials midway between those of the film's equilibria with its two neighbouring solids. In rev-vdW-DF2's tests of this slab with Cl, CO and an adatom, a finer k-mesh than the energies' moved an energy of adsorption by up to 0.02 eV (1.8%), a wider cell (where the site was the same) by 0.03 eV (2.3%), and more held layers by 0.09 eV (7.4%), where the percentages are of those energies' mean size. Its outer atoms shift off their symmetric places, in patterns that lie within 0.02 eV a cell of one another. The film is taken to be this form of the crystal, though it may grow in another, or be amorphous.", "method": "Plane-wave PAW DFT in our DFT code. rev-vdW-DF2 made the structures and vibrations, from starts that learned potentials proposed, and r²SCAN+rVV10, optB88-vdW and RPBE are single points on those structures. optB88-vdW is close kin to rev-vdW-DF2, so their agreement shows little. RPBE has no dispersion, so it binds large fragments too weakly, to the slab and to each other. A star marks what is adsorbed. Energies are electronic, with no zero-point energy unless they say so. PET-MAD ran with D3 dispersion. The slab is Mo24Si60, with its lowest 48 atoms held, in a cell of 1.24 nm² by 27.5 Å, with a dipole correction. Its k-mesh is 2×2 shifted for structures and 3×3 for energies, which are extrapolated from a Gaussian smearing of 0.2 eV. Each energy had a search for lower electronic states. rev-vdW-DF2's also tested for a magnet, and the other methods have spin only where it found one. In a bond or a structure the slab's atoms are marked (s) and the layer's (l), and z is from the slab's highest atom under the layer alone. Atoms count as bonded within 1.22 times the sum of their covalent radii plus 0.1 Å, and hollows of different stacking aren't told apart. Wavenumbers are with the slab held still, so by the reduced mass the stretch of a bond to one of its atoms is too low, by up to about half where that atom is much the lighter. The layer is held still too, so the stretch of a heavy atom's bond to one of its light atoms can be several times too low. The layer serves as the surface. Its atoms stay near their places in the lowest arrangement found in which all touch the slab, and none of the slab's moves by over about 1.8 Å. Each energy is taken against that layer alone. Whatever the equation names is added to the whole layer. Whether such a layer would form, or last at a process's temperature, isn't tested here.", "the_layer_alone_in_rev-vdW-DF2": {"copies_by_their_bonds": {"Si to 1 Si": 10, "Si to 1 Mo and 2 Si": 5, "Si to 1 Mo and 3 Si": 2, "no bond to the slab": 2, "Si to 1 Mo and 1 Si": 1, "Si to 1 Mo and 4 Si": 1}, "contacts_of_bonding_length_between_copies": {"Si–Si": 33}, "it_rebuilds_the_face": "It moves atoms of the slab by up to about 1.6 Å."}, "known_errors": ["Against 9 binding energies of H, O and small molecules on Ru, Rh and Ir, derived from measurements, the mean absolute error was 0.33 eV (29% of the mean size) in rev-vdW-DF2, 0.49 (43%) in r²SCAN+rVV10, 0.33 (29%) in optB88-vdW and 0.29 (25%) in RPBE. In rev-vdW-DF2, all of them were too strong. RPBE's error is mostly that of NH₃ and two alkanes, which it binds too weakly or not at all. In rev-vdW-DF2, 7 differences between them of over 0.2 eV (0.61 on average) were 25% off, and 100% had the right sign. So rev-vdW-DF2 missed our pass mark (0.2 eV and 25%, with differences under 50% off and 85% right in sign). Trends between faces are barely tested. No measured case had a halogen, a precursor or a large ligand, or was on Mo or a compound.", "That check is of clean faces. Among spectators only two values were checked, water's binding among O on Ru and CO's barrier to burning among O on Rh (with 0.44 of a layer, against the measured 0.5), and the mean absolute error was 0.18 eV (20% of the mean size) in rev-vdW-DF2, 0.33 (37%) in r²SCAN+rVV10, 0.18 (21%) in optB88-vdW and 0.27 (30%) in RPBE. These are too few for a pass.", "A lower arrangement may exist. A fragment that is no step's reactant has seldom had such a start.", "Of 161 random states and tops on covered faces, a search twice as long from another seed found one lower by over 0.1 eV for 29 (18%), by 1.12 eV at most, and only a higher one for 25. It found one for 1 of the 2 that had none.", "In 14 random cases with no spin in the narrower cells, VASP's r²SCAN+rVV10 gave the saddles' heights over their two ends within 0.008 eV of this program's on average (1.0% of their mean size), and 0.04 eV at worst."], "search": "The learned potential PET-MAD relaxed 112 starts, and then 96 changes to the lowest. Another learned potential relaxed the lowest again, with more starts. DFT relaxed 5 of the proposed structures.", "reaction": "4 CH4(g) + NH3(g) → CH3C(CH2)(CH3)N* + 5.5 H2(g)", "its_energy_eV": {"covered": {"rev-vdW-DF2": 1.5, "r²SCAN+rVV10": 1.61, "optB88-vdW": 1.25, "RPBE": 3.35, "range": "2.10 eV, 109% of their mean size (0.36 eV without RPBE)", "signs": "agree"}, "clean": {"rev-vdW-DF2": 1.82, "r²SCAN+rVV10": 2.16, "optB88-vdW": 1.72, "RPBE": 3.68}}, "rise_from_the_clean_face_eV": {"rev-vdW-DF2": -0.32, "r²SCAN+rVV10": -0.55, "optB88-vdW": -0.47, "RPBE": -0.33, "range": "0.23 eV, 55% of their mean size (0.23 eV without RPBE)", "signs": "agree"}, "in_rev-vdW-DF2": {"bonded": "C to 1 Si; N to 2 Si", "bonded_on_the_clean_face": "C to 1 Si; N to 1 Mo and 2 Si", "bonds_to_the_slab_Å": {"C1–Si(l)": [1.95], "N13–Si(l)": [1.76, 1.79]}, "own_bonds_Å": {"C1–C4": 1.57, "C4–C5": 1.54, "C4–C9": 1.53, "C4–N13": 1.51}, "bader_charge_e": -2.04, "bader_charges_e": {"C1": -0.61, "C4": 0.34, "C5": 0.01, "C9": 0.02, "N13": -1.8}, "work_function_eV": {"the_layer_alone": 4.62, "with_it": 3.93}, "structure_Å": "C1 0.00 0.00 4.52; H2 0.24 1.07 4.40; H3 -0.36 -0.14 5.55; C4 1.31 -0.83 4.32; C5 1.08 -2.27 4.82; H6 1.99 -2.87 4.69; H7 0.81 -2.27 5.88; H8 0.27 -2.75 4.25; C9 2.44 -0.16 5.11; H10 2.18 -0.10 6.18; H11 3.37 -0.75 5.03; H12 2.64 0.85 4.73; N13 1.71 -0.86 2.87; Si(l) -1.38 -0.26 3.16; Si(l) 0.32 -1.01 1.79; Si(l) 3.29 -1.36 2.19"}, "doubts": ["Some of these results are doubtful; see the notes after them."], "notes_on_the_results": {"doubts": ["CH3C(CH2)(CH3)N* moves distant atoms of the slab or the layer by up to 0.67 Å, so its energy may include a change of the face itself.", "CH3C(CH2)(CH3)N* on the clean face moves an atom of the slab by 0.76 Å, so it doesn't simply lie on the face as that was cut."]}, "run_times": ["a search for a fragment's layers with the learned potential PET-MAD (113 atoms): 2,237 s on 16 vCPUs (AMD EPYC).", "anneals by molecular dynamics, and relaxations with a learned potential, and not DFT (105 atoms): 147 s on one shared H100.", "relaxations with a learned potential, and not DFT, 2 runs (105 to 118 atoms): 1 to 24 s each on one shared H100.", "rev-vdW-DF2 relaxation of a slab in our DFT code, 10 runs (105 to 118 atoms): 83 to 328 s each on 16 vCPUs (AMD EPYC, Intel Xeon).", "rev-vdW-DF2 single point on a slab in our DFT code, with a search for lower electronic states, 6 runs (105 to 118 atoms): 18 to 563 s each on 16 vCPUs (AMD EPYC, Intel Xeon).", "a search for a fragment's poses with the learned potential PET-MAD (118 atoms): 1,547 s on 16 vCPUs (Intel Xeon).", "r²SCAN+rVV10 single point on a slab in our DFT code, with a search for lower electronic states, 3 runs (105 to 118 atoms): 144 to 304 s each on 16 vCPUs (AMD EPYC, Intel Xeon).", "optB88-vdW single point on a slab in our DFT code, with a search for lower electronic states, 3 runs (105 to 118 atoms): 37 to 141 s each on 16 vCPUs (AMD EPYC, Intel Xeon).", "RPBE single point on a slab in our DFT code, with a search for lower electronic states, 3 runs (105 to 118 atoms): 45 to 98 s each on 16 vCPUs (AMD EPYC, Intel Xeon).", "rev-vdW-DF2 force constants of an adsorbate by finite differences in our DFT code, 3 runs (118 atoms): 759 to 1,129 s each on 16 vCPUs (AMD EPYC, Intel Xeon)."]}